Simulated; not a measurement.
{"material": "amorphous SiO₂/largely crystalline HfO₂ with an oxide layer of 50% Lu and 50% Nd", "family": "dipole layers between amorphous silica and largely crystalline hafnia", "design": {"dopant": "Lu", "codopant": "Nd", "share": 50}, "added_cations_1e14_per_cm2": {"Lu": 3.63, "Nd": 3.63}, "method": "Learned potentials made this structure. NEP89 quenched the two films, and PET-MAD relaxed them, and then, with every mass set to 25 u, melted the middle of the stack at 5000 K, held it at 3200 K for 4.5 ps, cooled it to 1400 K in 9 ps and then to 100 K, and relaxed it. r²SCAN in our DFT code at 500 eV (PAW, Γ point, dipole correction) then relaxed it for up to 12 steps, towards 0.12 eV/Å. Atoms tagged 0 stayed where the potentials put them, and those tagged 2 moved as one body. The undoped stacks' and crystalline oxides' values were calculated beforehand in our DFT code, with the same PAW files. A threshold shift is the vacuum step of a blank, which is the same stack with a layer of HfO₂, less this stack's. The learned potential is poor for open 4f shells, so it melted La in place of Nd, and only the DFT relaxation tells the two apart. There Nd is trivalent, with its 4f electrons held in the core, so their levels are left out of the gap.", "check_against_measurements": "This method missed its check: for six elements, differences between mean shifts were 0.32 V off, where 0.25 was allowed and predicting no change gives 0.44. That supports a large change's direction, and not its size. The other quantities are unchecked. No measured shift was compared for Lu. No measured shift was compared for Nd.", "limits": "There is no silicon channel, gate metal or fixed charge, and the layer was put at the interface by hand. The potentials have no explicit long-range electrostatics. PET-MAD's energies favour large dipoles more than r²SCAN's do, so it probably exaggerates differences between layers. The slab's free faces can set its gap. The melt's height is fixed by an assumed volume for each oxide, which the added thickness mostly repeats.", "note": "This is one small glass. Its step scatters from glass to glass by 0.6 to 1.2 V, depending on the layer, so only the mean of many is a prediction. A state's shares are as our DFT code divides it among the atoms, and another division would give other shares.", "caution": "Some of these results are doubtful; see the notes after them.", "zero_of_the_shifts": "The blank only adds HfO₂ to HfO₂, which should shift nothing, yet its vacuum step lies 0.26 ± 0.05 V from that of the stack with no layer, for an unknown cause. So the zero of these shifts is unsure by about that much, and those from the blank were mostly more negative than the measured ones.", "threshold_shift_of_all_cells_V": {"mean": -0.295, "standard_error": 0.064, "cells": 128, "mean_from_the_stack_with_no_layer": -0.03}, "r2SCAN": {"vacuum_step_hafnia_less_silica_eV": -0.508, "slab_gap_eV": 4.225, "highest_filled_state_shares": {"O": 0.94, "Si": 0.0, "Hf": 0.03, "Lu": 0.02, "Nd": 0.0}, "lowest_empty_state_shares": {"O": 0.67, "Si": 0.21, "Hf": 0.02, "Lu": 0.02, "Nd": 0.09}, "threshold_shift_V": -1.314, "largest_force_left_eV_per_angstrom": 0.09, "dopants": {"Lu": {"effective_coordination_number": 5.35, "oxygen_bond_angstrom": 2.215, "share_of_its_oxygens_on_Si": 0.37, "share_of_its_oxygens_on_Hf": 0.68}, "Nd": {"effective_coordination_number": 4.95, "oxygen_bond_angstrom": 2.331, "share_of_its_oxygens_on_Si": 0.56, "share_of_its_oxygens_on_Hf": 0.44}}, "Si_O_Si_bridges": 41, "oxygens_on_one_Si": 14, "O_O_bonds": 0}, "structure_from_the_learned_potentials": {"cell_angstrom": [10.5, 10.5, 29.0], "elements": "O O Si O O O O O O Si Si Si Si O O Si O Si O O O Si Si O O Si O O Si O O O O Si O Si Si O O Si O O O O O O O O Si O O O Si O O O O Si Si Si Si O Si Si O O O O O Si O O Hf O O Hf O Hf Hf O O O Hf Hf O O Hf O Hf O Hf O O O Hf O Hf O O O O O Hf O O O O O O O O O O O O O O O O Hf O O Hf Hf O O O Hf O O Hf Hf O O O Hf O O Hf Hf O Hf Hf Hf O Lu O Nd O Nd O O Nd Nd O O O O Lu O Lu O O Lu", "tags": "11001001010010001110111011101010100111100110100101100101011000010011101021212121212121112222221211111221222211121111211111121122221122221221212211111111111111111111", "positions_angstrom": [[1.707, 9.858, 13.966], [4.201, 8.601, 9.724], [0.344, 5.976, 6.022], [9.718, 9.804, 5.211], [4.82, 2.499, 10.354], [4.152, 6.838, 7.709], [7.251, 0.693, 5.095], [0.104, 6.143, 9.989], [0.529, 8.757, 7.33], [7.681, 0.396, 10.866], [0.458, 9.596, 8.702], [3.5, 6.407, 6.282], [9.967, 8.013, 14.865], [6.832, 5.11, 6.572], [0.654, 3.058, 7.754], [5.507, 4.121, 6.441], [6.914, 10.363, 9.563], [8.225, 8.191, 12.363], [8.171, 5.986, 8.92], [6.113, 8.684, 7.715], [0.939, 2.43, 10.242], [4.078, 3.202, 9.088], [9.356, 7.074, 9.612], [4.323, 5.068, 5.825], [8.368, 5.722, 18.13], [2.905, 4.859, 14.163], [8.735, 7.228, 15.56], [5.189, 3.599, 7.949], [1.367, 2.02, 8.72], [5.562, 2.706, 5.569], [9.52, 8.351, 13.319], [8.28, 10.356, 7.298], [9.766, 3.02, 12.139], [6.818, 10.139, 7.982], [4.544, 0.043, 5.179], [1.911, 0.347, 12.736], [3.766, 2.043, 14.178], [6.93, 1.61, 11.584], [7.792, 9.676, 11.916], [5.759, 1.071, 5.732], [3.595, 9.379, 7.329], [6.626, 5.451, 16.277], [3.269, 4.488, 9.579], [9.48, 6.137, 6.952], [3.002, 10.274, 11.65], [8.721, 3.647, 7.302], [3.735, 7.748, 5.32], [1.664, 9.257, 9.694], [0.486, 8.895, 5.695], [6.234, 4.113, 11.962], [9.661, 8.681, 9.291], [1.92, 6.02, 6.5], [4.563, 8.34, 8.133], [0.467, 0.62, 12.07], [1.916, 9.595, 5.251], [2.971, 2.074, 8.554], [0.292, 7.362, 5.126], [2.9, 8.941, 10.68], [5.672, 2.625, 11.725], [8.717, 0.44, 5.827], [3.476, 9.358, 5.701], [0.119, 4.393, 5.544], [10.071, 3.192, 6.538], [10.286, 1.807, 11.221], [9.642, 1.796, 5.825], [0.574, 0.648, 8.326], [3.709, 5.491, 12.9], [2.546, 7.716, 11.674], [9.108, 1.043, 10.409], [8.234, 5.179, 7.439], [8.557, 7.29, 11.03], [5.866, 0.78, 7.328], [6.648, 5.85, 22.378], [7.737, 2.018, 16.602], [4.899, 6.963, 22.087], [4.58, 4.307, 19.775], [6.646, 4.477, 23.85], [6.673, 1.512, 18.327], [1.4, 3.186, 23.478], [6.716, 8.357, 19.339], [3.149, 4.477, 23.849], [6.693, 0.437, 20.162], [8.399, 8.436, 23.474], [4.964, 9.618, 15.831], [1.401, 9.692, 21.892], [4.778, 5.65, 18.311], [9.737, 2.474, 17.476], [2.985, 8.946, 16.122], [3.147, 5.85, 22.376], [3.148, 9.727, 23.85], [10.149, 0.603, 22.374], [10.148, 4.48, 23.851], [3.149, 2.036, 23.905], [6.649, 7.286, 23.903], [1.33, 8.475, 19.821], [1.4, 4.441, 21.894], [8.507, 4.539, 19.775], [10.103, 0.512, 20.266], [1.323, 6.662, 18.794], [3.198, 6.04, 15.244], [8.213, 2.737, 18.992], [8.397, 4.441, 21.895], [8.399, 3.186, 23.478], [9.868, 8.261, 19.879], [10.149, 2.038, 23.902], [3.148, 7.286, 23.901], [4.899, 1.715, 22.088], [10.149, 7.289, 23.902], [8.446, 10.5, 17.923], [2.755, 3.35, 19.49], [10.032, 9.39, 15.744], [8.397, 9.691, 21.89], [7.214, 7.117, 12.994], [5.264, 0.005, 17.842], [8.692, 4.626, 14.132], [3.155, 5.703, 20.379], [8.398, 6.966, 22.087], [5.417, 2.863, 18.771], [6.647, 5.4, 20.129], [8.547, 5.37, 16.047], [3.493, 8.304, 19.457], [10.072, 4.042, 16.353], [8.438, 0.2, 15.917], [6.648, 0.6, 22.378], [3.949, 0.896, 15.272], [3.308, 0.453, 20.262], [10.148, 9.729, 23.844], [1.4, 8.436, 23.474], [4.898, 9.688, 21.893], [1.4, 1.718, 22.087], [8.533, 9.631, 19.778], [4.857, 9.672, 19.697], [4.9, 4.439, 21.892], [6.649, 2.036, 23.904], [6.649, 9.727, 23.849], [4.899, 8.434, 23.476], [9.972, 1.475, 15.376], [8.398, 1.717, 22.086], [3.148, 0.601, 22.378], [1.374, 4.871, 19.788], [1.398, 6.966, 22.086], [6.477, 6.659, 18.184], [10.148, 5.852, 22.378], [4.9, 3.185, 23.476], [6.81, 10.046, 15.147], [10.344, 3.273, 14.258], [1.39, 9.719, 18.371], [5.615, 6.404, 14.43], [4.888, 2.096, 13.031], [3.096, 7.03, 17.387], [0.075, 3.438, 19.107], [0.848, 7.25, 14.915], [8.233, 4.965, 11.907], [2.031, 5.409, 11.109], [3.586, 3.525, 14.818], [5.473, 7.824, 16.797], [1.026, 1.607, 17.447], [10.074, 5.606, 20.391], [2.626, 7.938, 13.948], [4.682, 8.445, 14.172], [1.413, 10.39, 16.234], [2.341, 1.796, 13.362], [1.414, 4.573, 13.607], [1.536, 1.424, 19.488]]}, "structure_after_r2SCAN": {"cell_angstrom": [10.5, 10.5, 29.0], "elements": "O O Si O O O O O O Si Si Si Si O O Si O Si O O O Si Si O O Si O O Si O O O O Si O Si Si O O Si O O O O O O O O Si O O O Si O O O O Si Si Si Si O Si Si O O O O O Si O O Hf O O Hf O Hf Hf O O O Hf Hf O O Hf O Hf O Hf O O O Hf O Hf O O O O O Hf O O O O O O O O O O O O O O O O Hf O O Hf Hf O O O Hf O O Hf Hf O O O Hf O O Hf Hf O Hf Hf Hf O Lu O Nd O Nd O O Nd Nd O O O O Lu O Lu O O Lu", "tags": "11001001010010001110111011101010100111100110100101100101011000010011101021212121212121112222221211111221222211121111211111121122221122221221212211111111111111111111", "positions_angstrom": [[1.721, 9.804, 13.913], [4.22, 8.61, 9.718], [0.344, 5.976, 6.022], [9.718, 9.804, 5.211], [4.85, 2.481, 10.34], [4.152, 6.838, 7.709], [7.251, 0.693, 5.095], [0.154, 6.101, 10.009], [0.529, 8.757, 7.33], [7.663, 0.353, 10.868], [0.458, 9.596, 8.702], [3.5, 6.407, 6.282], [9.986, 7.994, 14.821], [6.832, 5.11, 6.572], [0.654, 3.058, 7.754], [5.507, 4.121, 6.441], [6.89, 10.37, 9.552], [8.201, 8.137, 12.357], [8.212, 5.957, 8.932], [6.113, 8.684, 7.715], [0.935, 2.398, 10.23], [4.082, 3.201, 9.103], [9.411, 7.039, 9.635], [4.323, 5.068, 5.825], [8.425, 5.632, 18.036], [2.967, 4.824, 14.124], [8.755, 7.236, 15.552], [5.189, 3.599, 7.949], [1.379, 2.017, 8.713], [5.562, 2.706, 5.569], [9.471, 8.405, 13.316], [8.28, 10.356, 7.298], [9.734, 3.029, 12.06], [6.818, 10.139, 7.982], [4.544, 0.043, 5.179], [1.896, 0.328, 12.712], [3.771, 2.003, 14.158], [6.93, 1.555, 11.613], [7.722, 9.59, 11.865], [5.759, 1.071, 5.732], [3.595, 9.379, 7.329], [6.703, 5.383, 16.164], [3.262, 4.474, 9.597], [9.48, 6.137, 6.952], [2.984, 10.27, 11.617], [8.721, 3.647, 7.302], [3.735, 7.748, 5.32], [1.681, 9.242, 9.663], [0.486, 8.895, 5.695], [6.286, 4.085, 11.916], [9.682, 8.646, 9.297], [1.92, 6.02, 6.5], [4.563, 8.34, 8.133], [0.441, 0.632, 12.082], [1.916, 9.595, 5.251], [2.98, 2.077, 8.546], [0.292, 7.362, 5.126], [2.908, 8.935, 10.659], [5.702, 2.608, 11.713], [8.717, 0.44, 5.827], [3.476, 9.358, 5.701], [0.119, 4.393, 5.544], [10.071, 3.192, 6.538], [10.26, 1.786, 11.186], [9.642, 1.796, 5.825], [0.574, 0.648, 8.326], [3.819, 5.472, 12.901], [2.564, 7.688, 11.63], [9.097, 0.982, 10.394], [8.234, 5.179, 7.439], [8.618, 7.225, 11.053], [5.866, 0.78, 7.328], [6.719, 5.749, 22.278], [7.794, 1.952, 16.512], [4.97, 6.863, 21.987], [4.643, 4.232, 19.676], [6.718, 4.376, 23.75], [6.745, 1.442, 18.239], [1.472, 3.086, 23.378], [6.782, 8.28, 19.233], [3.221, 4.377, 23.749], [6.766, 0.358, 20.071], [8.47, 8.336, 23.374], [5.024, 9.557, 15.768], [1.473, 9.591, 21.791], [4.839, 5.564, 18.197], [9.804, 2.437, 17.373], [3.037, 8.865, 16.057], [3.219, 5.749, 22.276], [3.219, 9.626, 23.75], [10.22, 0.503, 22.274], [10.22, 4.379, 23.751], [3.22, 1.936, 23.805], [6.72, 7.186, 23.803], [1.404, 8.424, 19.716], [1.471, 4.34, 21.794], [8.596, 4.456, 19.679], [10.171, 0.435, 20.17], [1.421, 6.614, 18.676], [3.209, 5.992, 15.229], [8.283, 2.655, 18.9], [8.468, 4.341, 21.795], [8.47, 3.085, 23.378], [9.949, 8.191, 19.763], [10.22, 1.938, 23.802], [3.219, 7.185, 23.801], [4.97, 1.614, 21.988], [10.22, 7.188, 23.802], [8.506, 10.427, 17.821], [2.808, 3.281, 19.395], [10.124, 9.35, 15.718], [8.468, 9.59, 21.79], [7.231, 7.015, 12.968], [5.334, -0.07, 17.754], [8.78, 4.628, 14.045], [3.226, 5.632, 20.277], [8.469, 6.865, 21.986], [5.477, 2.773, 18.696], [6.714, 5.318, 20.029], [8.62, 5.352, 15.952], [3.576, 8.239, 19.33], [10.14, 4.007, 16.242], [8.499, 0.155, 15.82], [6.72, 0.5, 22.278], [3.962, 0.834, 15.228], [3.379, 0.368, 20.168], [10.219, 9.629, 23.744], [1.471, 8.336, 23.374], [4.97, 9.587, 21.793], [1.471, 1.617, 21.987], [8.606, 9.551, 19.674], [4.939, 9.598, 19.607], [4.971, 4.338, 21.792], [6.721, 1.936, 23.804], [6.72, 9.627, 23.749], [4.97, 8.333, 23.376], [10.025, 1.448, 15.278], [8.47, 1.616, 21.986], [3.22, 0.5, 22.278], [1.444, 4.819, 19.678], [1.47, 6.866, 21.986], [6.546, 6.565, 18.098], [10.219, 5.751, 22.278], [4.971, 3.085, 23.376], [6.856, 10.014, 15.078], [10.418, 3.242, 14.167], [1.472, 9.692, 18.291], [5.618, 6.384, 14.411], [4.891, 2.111, 13.016], [3.218, 6.987, 17.346], [0.109, 3.413, 19.002], [0.826, 7.162, 14.756], [8.259, 4.959, 11.882], [2.079, 5.431, 11.152], [3.568, 3.475, 14.819], [5.523, 7.732, 16.686], [1.097, 1.587, 17.366], [10.151, 5.548, 20.292], [2.668, 7.9, 13.927], [4.729, 8.41, 14.1], [1.5, 10.363, 16.17], [2.343, 1.764, 13.348], [1.508, 4.542, 13.46], [1.609, 1.351, 19.406]]}, "notes_on_the_results": {"known_limit": "Where our DFT code holds a lanthanide's 4f shell in the core, it uses pslibrary's PAW files with an added f projector. That projector was set by agreement with VASP, so a repeat in VASP isn't wholly independent. "}, "run_times": ["melt and quench of 2 cells with the learned potential PET-MAD, 64 runs (164 atoms): 2,451 to 6,297 s each on 4 vCPUs (AMD EPYC, Intel Xeon).", "r²SCAN relaxation in our DFT code, 128 runs (164 atoms): 128 to 1,250 s each on 16 vCPUs (AMD EPYC, Intel Xeon).", "HSE06 single point in our DFT code, 4 runs (164 atoms): 422 to 1,020 s each on 16 vCPUs (AMD EPYC, Intel Xeon)."]}